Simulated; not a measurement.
{"formula": "CrF3", "space_group": "R-3", "property": "magnetic ground state among collinear orders", "method": {"name": "r²SCAN+U+rVV10 (U = 1 eV on Cr)", "program": "dft", "known_error": "On oxides and halides with a U in our tests, it told rightly whether a magnet has a net moment or is an antiferromagnet in 158 of 184, missed measured ordered moments by 0.3 μB on average, and gave an order to 10 of 11 that really have none. Its competing phases and elements may have used any of our builds. Put on one zero, their energies agreed within 0.13 meV per atom in nine of ten, but about one magnetic run in fifty ended in another state."}, "notes": ["The moments are spins alone, and a site's is that within a sphere whose radius is about 0.4 of its atom's shortest bond.", "In our tests on five chlorides and bromides, the gap in r²SCAN with a U was up to 1.5 eV too narrow. We have tested no fluoride, whose gap may be several eV too narrow."], "caution": "Some of these results are doubtful; see the notes after them.", "structure": {"cell": {"a": 5.105, "c": 13.183}, "sites": [["Cr", "6c", 0, 0, 0.1672], ["F", "18f", 0.0008, 0.362, 0.5764]], "relaxed_in": "r²SCAN+U+rVV10 (U = 1 eV on Cr)", "starting_structure": "a calculated one from the Open Quantum Materials Database"}, "values": {"magnetic_order": "ferromagnetic", "kind_of_order_is_decided_in_this_method": false, "net_moment_μB_per_formula_unit": 3.0, "magnetisation_T": 0.71, "site_moments_μB": {"Cr": 2.42}, "list_of_orders": [{"order": "parallel spins", "energy_meV_per_magnetic_atom": 0}, {"order": "spins opposed in none of the Cr–Cr pairs at 2.95 Å and all at 4.41 Å", "energy_meV_per_magnetic_atom": 0.2}, {"order": "spins opposed in 1/3 of the Cr–Cr pairs at 2.95 Å and none at 4.41 Å", "energy_meV_per_magnetic_atom": 4.3}, {"order": "spins opposed in 1/3 of the Cr–Cr pairs at 2.95 Å and all at 4.41 Å", "energy_meV_per_magnetic_atom": 4.3}, {"order": "spins opposed in all of the Cr–Cr pairs at 2.95 Å and all at 4.41 Å", "energy_meV_per_magnetic_atom": 12.2}]}, "measured": ["Measured on CrF3 (rhombohedral VF3 type, R-3c): ordered moment 3 μB (for Cr, neutron diffraction)."], "ground_state": {"method": "r²SCAN+U+rVV10", "program": "dft", "energy_above_hull_meV_per_atom": 101}, "notes_on_the_results": {"notes": ["By their coarse meshes of k-points, the list's energies can be several meV off.", "The crystal lies 101 meV per atom above another structure of this formula, a measured one (COD 2102652) in space group R-3c.", "The magnetic order is undecided, since the lowest states are too close to rank with confidence. One of them has opposed spins and no net moment, and the values are for another.", "This is the lowest state found from ten collinear starts. The list's distances and energies, per Cr, are from rougher runs with fewer k-points, on the structure relaxed from parallel spins. With the full k-points, and relaxed only where that promised a gain, the best other state lies 0.2 meV per Cr higher. The list leaves out further states, from +4.3 up."]}}